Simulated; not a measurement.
{"formula": "TbTaO4", "space_group": "C2/c", "property": "infrared spectrum", "method": {"name": "r²SCAN, from the harmonic vibrations at Γ and the Born charges", "program": "our DFT code", "known_error": "In our tests of r²SCAN on 200 measured infrared and Raman lines of 41 crystals, half of the frequencies were within 1.6% and nine in ten within 7%, soft ones worst, but no intensity was compared with a measurement; none of those tests used our PAW files with 4f in the core."}, "notes": ["By symmetry, the optical modes are 8Ag + 10Bg, seen in Raman spectra alone; and 7Au + 8Bu, seen in infrared spectra alone.", "Only a few kinds of bond are examined in naming a mode's motion, so it may also stretch others.", "The lines are at their harmonic, transverse frequencies. Stability away from Γ wasn't calculated. Intensities are areas, averaged over directions and for a mole of the formula as it's written. A relative one has the largest as 100, and is null where symmetry forbids the line. Brackets give the direction of the field that is absorbed. Only the main shares of the kinetic energy are given.", "The values leave out spin–orbit coupling.", "The remaining notes are on the crystal's structure and ground state.", "Tb is calculated as trivalent, with its 4f electrons held in the core, so their moment and levels are left out. Its PAW file is pslibrary's, regenerated with an added f projector that was set by agreement with VASP.", "Tb's filled 4f level can really lie above the anions' bands, and narrow the gap greatly.", "The gap in r²SCAN is usually too narrow, unless a real 4f level lies inside it.", "The ground state's values with spin–orbit coupling are our DFT code's without it, plus the changes that VASP finds in r²SCAN, since our DFT code can't add it with our PAW files that hold 4f electrons in the core."], "caution": "Some of these results are doubtful; see the notes after them.", "structure": {"cell": {"a": 7.01, "b": 10.995, "c": 5.07, "beta": 130.61}, "sites": [["Tb", "4e", 0, 0.1313, 0.25], ["Ta", "4e", 0, 0.6017, 0.25], ["O", "8f", 0.1564, 0.2905, 0.6602], ["O", "8f", 0.2421, 0.4686, 0.21]], "relaxed_in": "r²SCAN", "starting_structure": "a calculated one from the Materials Project"}, "values": {"infrared_active_lines": 15, "strongest_line_cm-1": 550, "its_intensity_km_per_mol": 1291, "total_intensity_km_per_mol": 5852, "highest_polar_longitudinal_frequency_cm-1": 834, "lines": [{"frequency_cm-1": 108, "symmetry": "Ag", "relative_intensity": null, "raman_active": true, "kinetic_energy": "Ta 57%, Tb 33%"}, {"frequency_cm-1": 109, "symmetry": "Bg", "relative_intensity": null, "raman_active": true, "kinetic_energy": "Tb 56%, Ta 41%"}, {"frequency_cm-1": 129, "symmetry": "Bg", "relative_intensity": null, "raman_active": true, "kinetic_energy": "Tb 78%, Ta 20%"}, {"frequency_cm-1": 138, "symmetry": "Au (∥ b)", "relative_intensity": 1, "raman_active": false, "kinetic_energy": "Tb 55%, Ta 41%"}, {"frequency_cm-1": 158, "symmetry": "Bu (⊥ b)", "relative_intensity": 30, "raman_active": false, "kinetic_energy": "O 61%, Ta 31%", "motion": "bends TaO₄ groups"}, {"frequency_cm-1": 167, "symmetry": "Bu (⊥ b)", "relative_intensity": 27, "raman_active": false, "kinetic_energy": "Tb 47%, O 28%, Ta 24%"}, {"frequency_cm-1": 170, "symmetry": "Bg", "relative_intensity": null, "raman_active": true, "kinetic_energy": "Ta 47%, Tb 45%"}, {"frequency_cm-1": 174, "symmetry": "Bu (⊥ b)", "relative_intensity": 21, "raman_active": false, "kinetic_energy": "O 56%, Tb 36%"}, {"frequency_cm-1": 181, "symmetry": "Ag", "relative_intensity": null, "raman_active": true, "kinetic_energy": "Tb 66%, Ta 24%"}, {"frequency_cm-1": 191, "symmetry": "Bg", "relative_intensity": null, "raman_active": true, "kinetic_energy": "Ta 69%, Tb 17%", "motion": "shifts TaO₄ groups"}, {"frequency_cm-1": 193, "symmetry": "Bu (⊥ b)", "relative_intensity": 6, "raman_active": false, "kinetic_energy": "O 54%, Tb 25%, Ta 21%"}, {"frequency_cm-1": 239, "symmetry": "Ag", "relative_intensity": null, "raman_active": true, "kinetic_energy": "O 99%", "motion": "turns TaO₄ groups"}, {"frequency_cm-1": 258, "symmetry": "Au (∥ b)", "relative_intensity": 36, "raman_active": false, "kinetic_energy": "O 92%", "motion": "bends TaO₄ groups"}, {"frequency_cm-1": 288, "symmetry": "Au (∥ b)", "relative_intensity": 6, "raman_active": false, "kinetic_energy": "O 99%", "motion": "turns TaO₄ groups"}, {"frequency_cm-1": 327, "symmetry": "Bg", "relative_intensity": null, "raman_active": true, "kinetic_energy": "O 95%", "motion": "turns TaO₄ groups"}, {"frequency_cm-1": 328, "symmetry": "Ag", "relative_intensity": null, "raman_active": true, "kinetic_energy": "O 91%", "motion": "bends TaO₄ groups"}, {"frequency_cm-1": 344, "symmetry": "Bu (⊥ b)", "relative_intensity": 28, "raman_active": false, "kinetic_energy": "O 95%", "motion": "turns TaO₄ groups"}, {"frequency_cm-1": 346, "symmetry": "Ag", "relative_intensity": null, "raman_active": true, "kinetic_energy": "O 99%", "motion": "bends TaO₄ groups"}, {"frequency_cm-1": 371, "symmetry": "Bg", "relative_intensity": null, "raman_active": true, "kinetic_energy": "O 91%", "motion": "turns TaO₄ groups"}, {"frequency_cm-1": 394, "symmetry": "Bu (⊥ b)", "relative_intensity": 20, "raman_active": false, "kinetic_energy": "O 96%", "motion": "turns TaO₄ groups"}, {"frequency_cm-1": 423, "symmetry": "Bg", "relative_intensity": null, "raman_active": true, "kinetic_energy": "O 99%", "motion": "bends TaO₄ groups"}, {"frequency_cm-1": 439, "symmetry": "Au (∥ b)", "relative_intensity": 34, "raman_active": false, "kinetic_energy": "O 94%", "motion": "bends TaO₄ groups"}, {"frequency_cm-1": 447, "symmetry": "Bg", "relative_intensity": null, "raman_active": true, "kinetic_energy": "O 99%", "motion": "bends TaO₄ groups"}, {"frequency_cm-1": 482, "symmetry": "Ag", "relative_intensity": null, "raman_active": true, "kinetic_energy": "O 99%", "motion": "bends TaO₄ groups"}, {"frequency_cm-1": 546, "symmetry": "Au (∥ b)", "relative_intensity": 3, "raman_active": false, "kinetic_energy": "O 99%", "motion": "bends TaO₄ groups"}, {"frequency_cm-1": 550, "symmetry": "Bu (⊥ b)", "relative_intensity": 100, "raman_active": false, "kinetic_energy": "O 86%", "motion": "stretches Ta–O antisymmetrically"}, {"frequency_cm-1": 642, "symmetry": "Au (∥ b)", "relative_intensity": 44, "raman_active": false, "kinetic_energy": "O 96%", "motion": "stretches Ta–O antisymmetrically"}, {"frequency_cm-1": 661, "symmetry": "Bu (⊥ b)", "relative_intensity": 87, "raman_active": false, "kinetic_energy": "O 92%", "motion": "stretches Ta–O antisymmetrically"}, {"frequency_cm-1": 662, "symmetry": "Bg", "relative_intensity": null, "raman_active": true, "kinetic_energy": "O 96%", "motion": "stretches Ta–O antisymmetrically"}, {"frequency_cm-1": 668, "symmetry": "Ag", "relative_intensity": null, "raman_active": true, "kinetic_energy": "O 94%", "motion": "stretches Ta–O antisymmetrically"}, {"frequency_cm-1": 703, "symmetry": "Bg", "relative_intensity": null, "raman_active": true, "kinetic_energy": "O 93%", "motion": "stretches Ta–O antisymmetrically"}, {"frequency_cm-1": 802, "symmetry": "Au (∥ b)", "relative_intensity": 9, "raman_active": false, "kinetic_energy": "O 100%", "motion": "stretches Ta–O symmetrically"}, {"frequency_cm-1": 821, "symmetry": "Ag", "relative_intensity": null, "raman_active": true, "kinetic_energy": "O 98%", "motion": "stretches Ta–O"}]}, "ground_state": {"method": "r²SCAN", "program": "our DFT code", "energy_above_hull_meV_per_atom": 0, "magnetic_order_without_4f_moments": "none"}, "notes_on_the_results": {"notes": ["The second strongest line, at 661 cm⁻¹, is 87% as strong as the strongest, so a small error could make them change places.", "The Born charges, as means over directions and each element's atoms, are 4.21 for Tb, 5.51 for Ta and −2.43 for O. A line's dipole needn't follow from the mean Born charges, since their principal values run from 4.53 to 6.64 for Ta and from −4.01 to −1.31 for O."]}, "run_times": {"this_property": ["Our DFT code, r²SCAN DFPT Γ-point phonons, permittivity and Born charges with their ground state (12 atoms, 75 k-points, 144-point k-mesh for the field's response in a reduced basis, 672-point k-mesh for the sum of the electric susceptibility): 3.7 min on 16 vCPUs (AMD EPYC)."]}}